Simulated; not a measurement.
{"formula": "Rb2La2US6", "space_group": "C2/m", "property": "band gap", "method": {"name": "HSE06, without phonons or spin–orbit coupling", "program": "dft", "known_error": "We have no test on such magnets, and in our tests on four magnetic dioxides of actinides HSE06 missed the measured gap by 0.3 eV on average."}, "notes": ["Whether the gap is direct is judged in the zone of the magnetic cell, which is twice as large as the crystal's primitive cell and folds its bands.", "Spin–orbit coupling, which is left out, splits a partly filled f shell, and may change this gap markedly.", "The remaining notes are on the crystal's structure and ground state.", "A partly filled 5f shell has several states in r²SCAN, and a calculation can end in one that is up to 0.1 eV per atom above the lowest, with another gap and another ranking of the magnetic orders.", "The ground state's moments on uranium are the spins alone, without the orbital moments that spin–orbit coupling brings. The real moments on uranium, and their order, may be quite different, or they may vanish.", "r²SCAN puts the filled 5f levels of uranium too high and the empty ones too low, so the real gap may be much wider than r²SCAN's.", "r²SCAN+rVV10 can choose the wrong magnetic order, or give one to a crystal that really has none."], "caution": "The crystal's structure or ground state is in some doubt; see the notes after the results.", "structure": {"cell": {"a": 7.316, "b": 12.582, "c": 8.055, "beta": 107.8}, "sites": [["Rb", "4g", 0, 0.1702, 0], ["La", "4h", 0, 0.3342, 0.5], ["U", "2c", 0, 0, 0.5], ["S", "4i", 0.247, 0, 0.3086], ["S", "8j", 0.2218, 0.1602, 0.6915]], "relaxed_in": "r²SCAN+rVV10", "starting_structure": "a calculated one from the Alexandria database"}, "values": {"band_gap_eV": 2.73, "gap_type": "indirect, but nearly direct", "least_direct_gap_eV": 2.75, "band_gap_with_spin_orbit_eV": null}, "ground_state": {"method": "r²SCAN+rVV10", "program": "dft", "energy_above_hull_meV_per_atom": 46, "band_gap_eV": 0.97, "band_gap_with_spin_orbit_eV": 0.79, "magnetic_order": "antiferromagnetic"}, "notes_on_the_results": {"notes": ["HSE06 with spin–orbit coupling isn't set up here for magnets. The change that the coupling makes in r²SCAN+rVV10 would leave a gap of 2.55 eV, but what it does to this partly filled shell there needn't hold in HSE06.", "The remaining notes are on the crystal's structure and ground state.", "In its magnetic order, a distortion strains the crystal by up to 0.2%, which is averaged out in the structure that is given."]}, "run_times": {"this_property": ["HSE06 single point with band energies, 2 runs (22 atoms, 18 k-points, bands at 9 k-points, spin-polarised): 38 to 50 min each on 32 vCPUs (Intel Xeon).", "PBEsol+U single point, 2 runs (22 atoms, 4 k-points, spin-polarised): 15 s to 3.6 min each on 4 vCPUs.", "PBEsol+U search for the lowest filling of the orbitals (22 atoms, 4 k-points, spin-polarised, light settings): 3.1 min on 4 vCPUs (AMD EPYC).", "Together these used 47 vCPU-hours."]}}